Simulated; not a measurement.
{"formula": "Zn2OS", "space_group": "I-42d", "property": "point defect", "of": {"defect": "Li on Zn's site"}, "method": {"name": "HSE06 supercell at one k-point, with the atoms held where r²SCAN left them after a search in PBEsol, and corrected for its size", "program": "VASP 6.6.1, with our DFT code for the band gap and the permittivities, and pydefect 0.10.1 for the correction", "known_error": "Only two deep acceptors' levels were checked, which were 0.06 and 0.13 eV deeper than measured; it binds localised holes less deeply than our study in r²SCAN, by up to 2 eV in the widest gaps."}, "notes": ["Charges from +1 to −1 were calculated, in a supercell of 64 atoms whose images lie 9.9 Å apart. There, at one mean-value k-point, away from Γ, VASP relaxed ten defect structures with PBEsol, and then, with r²SCAN, the best at each charge that the defect held. A relaxation stops, often at its first step in the second functional, once it is predicted to gain under 4 meV more in the first or 8 meV in the second, and that gain is counted. One that runs out of steps may have up to 50 meV left. The size correction (after Kumagai and Oba) uses a static permittivity of 9.4 to 9.7 by axis.", "Only the nearest neighbours are listed, so longer bonds may be left out.", "The remaining notes are on the crystal's structure and ground state.", "The gap of an oxide of Zn, Cd, In or tetravalent Sn in r²SCAN is often half the real one."], "caution": "Some of these results are doubtful; see the notes after them.", "structure": {"cell": {"a": 4.958, "c": 9.901}, "sites": [["Zn", "8d", 0.1943, 0.25, 0.125], ["O", "4a", 0, 0, 0], ["S", "4b", 0, 0, 0.5]], "relaxed_in": "r²SCAN", "starting_structure": "a calculated one from the Open Quantum Materials Database"}, "values": {"host_band_gap_eV": 2.56, "stable_charges": [0, -1], "further_charges_may_be_stable": true, "transition_levels": [{"charges": "0/-1", "above_valence_band_eV": 0.43, "below_conduction_band_eV": 2.12}]}, "ground_state": {"method": "r²SCAN", "program": "our DFT code", "energy_above_hull_meV_per_atom": 65, "magnetic_order": "none"}, "notes_on_the_results": {"notes": ["VASP then ran HSE06 on two of the defect's structures and on the perfect cell, with the atoms held. Those are the states that were stable in r²SCAN or might become so, and the hybrid hasn't tested any other charge. The valence-band top is the perfect cell's highest level, moved by r²SCAN's step from its k-point to the true top, and the gap of 2.6 eV is HSE06's by our DFT code.", "As the Fermi level rises through the gap, the defect's charge goes from 0 to −1. (0/−1) lies 0.43 eV above the valence-band top and 2.12 eV below the conduction-band bottom. No positive state was found to be stable in the gap (but no starting structure put a second hole into the first one's distortion).", "Counting from the valence-band top, the study from r²SCAN's energies, in the same gap, has (0/−1) at 0.62 eV. That study's energy at a charge of 0 isn't plain r²SCAN's, whose self-interaction tends to spread a carrier. The trapped hole's energy is taken from its orbital, as calculated in the same structure without that carrier.", "At a charge of −1, it has 2 O at 1.94 to 2.00 Å and 2 S at 2.41 Å, where Zn had 2 O at 2.00 Å and 2 S at 2.32 Å. At a charge of 0, with one unpaired electron and 73% of the atoms' spin on two S, it has 2 O at 1.92 to 2.00 Å and 2 S at 2.40 to 2.70 Å, where Zn had 2 O at 2.00 Å and 2 S at 2.32 Å, and lies 0.3 Å off the site.", "With self-interaction taken out, the study in r²SCAN traps a hole 0.62 eV from the valence-band top, at a charge of 0. Methods can differ by half an eV or more on such a carrier, even on one structure.", "HSE06 often makes so wide a gap too narrow, by a few tenths of an eV or, in the widest, by over 2 eV, so levels may lie further from one edge or both than is given, and one just inside the true gap may be missed."]}, "run_times": {"this_property": ["Our DFT code, r²SCAN single point (8 atoms, 75 k-points): 6 s on 4 vCPUs (Intel Xeon).", "Our DFT code, HSE06 single point with band energies (8 atoms, 75 k-points, bands at 1 k-point): 17 s on 16 vCPUs (AMD EPYC).", "Our DFT code, r²SCAN single point with band energies (8 atoms, 147 k-points, bands at 4 k-points): 8 s on 4 vCPUs (AMD EPYC).", "Our DFT code, r²SCAN DFPT Γ-point phonons, permittivity and Born charges with their ground state (8 atoms, 128 k-points, 432-point k-mesh for the density and further k-points of its own for the field's response): 28 s on 16 vCPUs (AMD EPYC).", "pydefect, finite-size charge corrections, 13 runs: 2 to 3 s each on 4 vCPUs, summing to 29 s.", "Its runs, timed or not, include those on the perfect crystal, and the semilocal search for the defect's structures."]}}